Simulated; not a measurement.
{"formula": "Pt", "space_group": "I4/mmm", "property": "relaxed structure and formation energy", "method": {"name": "r²SCAN", "program": "dft", "known_error": "On elements in our tests, it missed measured volumes by 1.5% on average. Its competing phases and elements may have used one too. Put on one zero, their energies agreed within 0.13 meV per atom in nine of ten, but about one magnetic run in fifty ended in another state."}, "notes": ["A learned potential took the relaxation's first steps, and DFT finished it. No distortion of lower symmetry was looked for, except any that an order of spins or orbitals brings, so the crystal may be unstable against one.", "The values with spin–orbit coupling rest on a further run, with no atom moved. All the others leave it out.", "The hull is built from a list of measured and predicted phases of these elements, in the same method. Most of those were relaxed by a learned potential and then loosely by DFT, which in a few left the potential's cell as it was.", "In our tests the cohesive energies of 22 transition metals missed by 0.4 eV per atom on average, and a compound carries its elements' errors in proportion.", "The states at the Fermi level are averaged over about 0.1 eV.", "The formation energy is relative to fcc Pt."], "structure": {"cell": {"a": 3.378, "c": 2.712}, "sites": [["Pt", "2a", 0, 0, 0]], "relaxed_in": "r²SCAN", "before_relaxation": {"source": "a calculated one from the Alexandria database", "space_group": "I4/mmm", "cell": {"a": 3.404, "c": 2.74}, "sites": [["Pt", "2a", 0, 0, 0]]}}, "values": {"formation_energy_eV_per_atom": 0.0, "energy_above_hull_meV_per_atom": 0, "cohesive_energy_eV_per_atom": 5.68, "band_gap_eV": 0.0, "states_at_fermi_level_per_eV_per_atom": 1.07, "unenhanced_sommerfeld_coefficient_mJ_per_K2_per_mol_of_atoms": 2.52, "density_g_per_cm3": 20.93, "volume_Å3_per_atom": 15.48, "magnetic_order": "none", "band_gap_with_spin_orbit_eV": 0.0, "states_at_fermi_level_with_spin_orbit_per_eV_per_atom": 1.08, "dimensions_of_bonding": 3, "is_polar": false, "nearest_neighbours_Å": {"Pt–Pt": 2.71}, "neighbours": {"Pt": "10 Pt (2 at 2.71 and 8 at 2.75 Å)"}}, "measured": ["Measured on Pt (Fm-3m): Sommerfeld coefficient 6.63 mJ/(K²·mol of atoms) (low-temperature specific heat).", "Measured on Pt (Fm-3m): Sommerfeld coefficient 6.72 mJ/(K²·mol of atoms).", "Measured on Pt (phase not stated): band gap 0 eV (a metal, no gap).", "Measured on Pt (Fm-3m): band gap 0 eV (a metal, no gap).", "Measured on Pt (Fm-3m): cohesive energy 565.7 kJ/mol.", "Measured on Pt (Fm-3m): cohesive energy 565.7 kJ/mol (enthalpy of atomisation).", "Measured on Pt (Fm-3m): cohesive energy 565.3 kJ/mol (enthalpy of atomisation).", "Measured on Pt (Fm-3m): density 21.45 g/cm³ (pure).", "Measured on Pt (fc cubic, Fm-3m): density 21.5 g/cm³ (293 K).", "Measured on Pt (cubic, Fm-3m): density 21.5 g/cm³ (298 K).", "Measured on Pt (Fm-3m): volume 15.08 Å³/atom (diffraction).", "Measured on Pt (Fm-3m): volume 15.09 Å³/atom (diffraction)."], "notes_on_the_results": {"notes": ["Another structure of this formula, a measured one (COD 4334349) in space group Fm-3m, lies 4 meV per atom above the crystal, which counts as a tie, and has nearly the same volume.", "No lower state came from starting with parallel or opposed spins."]}, "run_times": {"relaxation_and_ground_state": ["The learned potential PET-MAD, first guess at the structure, which DFT may not use (1 atom): 13 s on 4 vCPUs (Intel Xeon).", "r²SCAN single point, 6 runs: from 4 s (1 atom, 9×9×9 k-mesh, spin-polarised) to 11 s (2 atoms, 2,048 k-points, spin-polarised, light settings) on 4 vCPUs (AMD EPYC), summing to 43 s.", "r²SCAN relaxation, 2 runs (1 atom, 5 steps): 8 s (18×18×18 k-mesh) and 14 s (24×24×24 k-mesh) on 4 vCPUs (AMD EPYC).", "r²SCAN single point with band energies (1 atom, 2,560 k-points, bands at 1,063 k-points): 6 s on 4 vCPUs (AMD EPYC).", "r²SCAN single point with density of states (1 atom, 21×21×21 k-mesh): 7 s on 4 vCPUs (AMD EPYC).", "r²SCAN+SOC single point with density of states (1 atom, 21×21×21 k-mesh): 14 s on 4 vCPUs (AMD EPYC).", "Together these used 7.0 vCPU-minutes."]}}